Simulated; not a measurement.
{"film": "amorphous Ga–Zn oxide (Ga:Zn = 1:5)", "defect": "one added H", "method": "Plane-wave PAW DFT in VASP 6.6.1, with the potentials In_d, Ga_d_GW, Zn, O and H, at 450 eV, in a periodic amorphous cell of about 72 metal atoms, made self-consistent at the one k-point (¼, ¼, ¼). Each run begins with a rough one in PBEsol, which in a charged cell gives a BRMIX warning, as it starts from neutral atoms. Every run is a single point at a structure that r²SCAN relaxed in our DFT code, in a cell that a learned potential had quenched. A defect's structure is a minimum from a search about one site. It needn't be the lowest there, nor its charge the stable one. The cell has one defect for about 100 O, and a uniform background cancels any charge. Its O are matched to the perfect film's by the least movement, which also names any vacant site, and a distance from the defect is from the nearest of that site and its H. r²SCAN and LAK are meta-GGAs, and HSE06 is a screened hybrid. A quadrupole coupling, as NMR sees it, is C_Q = eQV_zz/h, where V_zz is the largest principal value in size of the electric field gradient at the nucleus, with the atoms at rest and no spin. η is that tensor's asymmetry, from 0 to 1, and near 1 the sign of C_Q means little. Q is 2.85783 for ²H, −25.58 for ¹⁷O, 772 for ¹¹⁵In, 107 for ⁷¹Ga and 122 for ⁶⁷Zn, in mb (Pyykkö, Mol. Phys. 116, 1328, 2018), the last good to 8%. The cores are frozen, so their polarisation is left out. The atoms described are any H, any hydroxyl's O, the nearest metal to any H on metal and, where electrons are trapped, the nearby metal or pair of metals whose spheres gain most s electrons in r²SCAN. Beside an H, those must also match the metals that hold the electrons in our DFT code. If that leaves no O or no metal, the most changed one is added, which is that within 4 Å whose 1s level the defect moves most, up or down. In, Ga and Zn count as bonded to O within 2.65, 2.35 and 2.5 Å, and to H within 2.45, 2.2 and 2.25, and H to O within 1.3.", "film's_making": "The film is modelled by 7 cubic, periodic and stoichiometric cells of 150 atoms, with no surface and no hydrogen of their own. A learned potential cooled each from a melt, at 30 K/ps from 1,900 to 700 K, at no pressure. Most compositions were cooled more slowly, but those like this one then tend to crystallise. 1 more of this film's cells was dropped for beginning to crystallise. r²SCAN relaxed the cells to zero pressure, though a cube keeps a shear stress of about 1 GPa, and aged them: it put a vacancy (neutral, and +2) or a proton at each O, or a hydride beside each metal atom, relaxed, undid that and relaxed again, and kept any form that was over 0.04 eV lower with no O–O or metal–metal bond. A wider search can still find lower ones. A sputtered or ALD film isn't made so, and its structure may differ.", "known_errors": "Against PySCF's r²SCAN with all electrons in 11 small molecules, the gradients at In, Ga and Zn were on average 10 to 12% too small with the usual potentials, and 2 to 4% with semicore ones, which free the next s and p shells. With either they were about 4% too small at O, and 3% too large at H. In four cells of amorphous InGaZnO₄, semicore potentials raised In's by 10%, Ga's by 9% and Zn's by 4%. No value here is corrected for that. In five defects' cells with the usual potentials, a cutoff of 600 eV or four k-points moved an element's in r²SCAN by under 1% on average. No larger cell was tried, and no second code has repeated a film.", "lab_check": "Against seven measured couplings of Zn, Ga and O in crystalline oxides and hydroxides, r²SCAN's median miss was 20%, which misses our bar of 15%, LAK's 20% and HSE06's 18%. r²SCAN's were 20 to 26% too small at three Ga, 43% at the one Zn, and up to 17% too large at three O. With semicore potentials, which we tried afterwards, its median miss was 18%. We found none at In or H, or in a film.", "series": "Quadrupole couplings: added H atoms in amorphous Ga–Zn oxide (Ga:Zn = 1:5)", "cell": {"name": "cell 6, site 113", "atoms_with_no_defect": "Ga12 Zn60 O78", "side_Å": 12.24, "film's_density_g/cm³": 5.27}, "charge": "+1", "hydrogen_is": "a hydroxyl", "atoms_within_4_Å_of_the_defect_or_described_below,_by_their_numbers_in_this_cell,_xyz_in_Å": "H 150: 0.00 0.00 0.00; O 116: -0.87 -0.22 -0.42; O 140: 1.48 0.83 0.45; Zn 32: -0.43 1.04 -2.15; Ga 0: -1.08 -1.89 -1.29; Zn 33: 2.16 -0.79 1.20; Zn 13: -1.98 0.40 1.63; Zn 63: 1.92 1.65 -1.29; O 129: 1.44 0.56 -2.80; Ga 3: 1.66 2.18 1.70; O 124: 1.16 -2.27 1.99; O 136: -1.79 2.25 1.52; O 138: -0.37 -1.57 -2.92; O 114: -1.23 -0.65 3.03; O 90: 0.32 2.90 -1.86; O 108: 3.12 -2.02 0.01; O 113: -0.50 -3.62 -0.85; O 149: 0.85 1.78 3.29; O 95: -2.04 1.03 -3.17; Zn 52: 0.31 -3.83 0.92; O 79: -2.87 -2.37 -1.35; Zn 50: -0.14 3.96 -0.32; Ga 1: -0.21 -2.16 3.33; O 147: -3.82 -0.31 1.14", "about_this_form": ["The film doesn't go back once this defect is undone, so its changes include a lasting rearrangement."], "nuclei": [{"nucleus": "²H of atom 150", "is": "a hydroxyl's H", "neighbours_(and_how_many_O_each_metal_has)": "nearest O at 0.991 and 1.76 Å; its O has Ga at 1.90 Å (4 O), Zn at 2.19 Å (4 O), Zn at 2.41 Å (4 O)", "C_Q_MHz": {"r²SCAN": 0.22, "LAK": 0.219, "HSE06": 0.22}, "η": {"r²SCAN": 0.0, "LAK": 0.01, "HSE06": 0.0}}, {"nucleus": "¹⁷O of atom 116", "is": "a hydroxyl's O", "neighbours_(and_how_many_O_each_metal_has)": "Ga at 1.90 Å (4 O), Zn at 2.19 Å (4 O), Zn at 2.41 Å (4 O); H at 0.991 Å", "from_the_defect_Å": 0.99, "in_the_perfect_film": "Ga at 1.86 Å (4 O), Zn at 2.02 Å (4 O), Zn at 2.11 Å (4 O), Zn at 2.14 Å (4 O)", "moved_from_there_Å": 0.27, "in_the_perfect_film_in_r²SCAN": {"C_Q_MHz": -1.58, "η": 0.08}, "C_Q_MHz": {"r²SCAN": -4.78, "LAK": -4.87, "HSE06": -4.93}, "η": {"r²SCAN": 0.45, "LAK": 0.48, "HSE06": 0.43}}, {"nucleus": "⁶⁷Zn of atom 63", "is": "the most changed metal within 4 Å", "neighbours": "O at 1.86, 1.93, 1.97 and 2.11 Å; nearest metal Zn at 2.58 Å", "from_the_defect_Å": 2.84, "in_the_perfect_film": "O at 1.88, 1.92, 1.94 and 2.05 Å; nearest metal Zn at 2.64 Å", "moved_from_there_Å": 0.21, "in_the_perfect_film_in_r²SCAN": {"C_Q_MHz": 20.8, "η": 0.8}, "C_Q_MHz": {"r²SCAN": 23.0, "LAK": 23.4, "HSE06": 23.6}, "η": {"r²SCAN": 0.89, "LAK": 0.87, "HSE06": 0.9}}], "other_atoms_within_4_Å": {"columns": "the atom (and its neighbours), its distance from the defect in Å, C_Q in MHz in the perfect film in r²SCAN, the same here in r²SCAN, LAK and HSE06, and η here in r²SCAN", "rows": ["O 140 (GaZn2) 1.76 4.20 3.82 3.58 3.97 0.26", "Zn 32 (4 O) 2.43 -18.7 -23.2 -23.6 -24.0 0.69", "Ga 0 (4 O) 2.54 12.9 -14.9 -14.9 -15.5 0.84", "Zn 33 (4 O) 2.59 18.0 -18.6 -18.9 -19.4 0.71", "Zn 13 (4 O) 2.60 -18.2 36.3 37.1 37.2 0.66", "O 129 (Zn4) 3.19 -1.88 2.70 2.61 2.75 0.77", "Ga 3 (4 O) 3.23 6.6 -4.6 -4.6 -5.0 0.09", "O 124 (GaZn3) 3.23 2.18 2.38 2.23 2.48 0.87", "O 136 (Zn3, was Zn4) 3.25 1.45 4.13 3.81 4.30 0.26", "O 138 (GaZn2) 3.34 4.29 4.77 4.49 4.94 0.22", "O 114 (GaZn2) 3.34 4.49 4.88 4.61 5.09 0.55", "O 90 (GaZn3) 3.46 -2.87 2.80 2.64 2.89 0.71", "O 108 (Zn4) 3.72 2.52 3.18 -2.96 3.31 0.97", "O 113 (GaZn3) 3.75 2.63 2.99 2.88 3.10 0.95", "O 149 (GaZn3) 3.84 3.31 3.96 3.71 4.12 0.15", "O 95 (Zn4) 3.91 2.53 -2.33 2.21 -2.42 0.97", "Zn 52 (4 O) 3.95 21.5 28.9 29.5 29.3 0.40", "O 79 (GaZn2, was Ga2Zn2) 3.96 -1.91 -2.23 -2.14 -2.36 0.71", "Zn 50 (4 O) 3.97 26.6 27.5 28.1 27.8 0.17", "Ga 1 (5 O) 3.97 3.8 7.8 -7.8 -8.1 0.99", "O 147 (Zn4) 4.00 -1.68 -1.81 -1.69 -1.88 0.53"]}, "run_times": ["r²SCAN ground state, with core levels and field gradients, in VASP, 2 runs (150 to 151 atoms): 390 to 452 s each on 16 vCPUs (AMD EPYC).", "LAK ground state, with core levels and field gradients, in VASP (151 atoms): 550 s on 16 vCPUs (AMD EPYC).", "HSE06 ground state, with core levels and field gradients, in VASP (151 atoms): 3,119 s on 16 vCPUs (Intel Xeon)."]}